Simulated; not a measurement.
{"material": "amorphous Si₇₁N₁₈H₁₁ at 2.318 g/cm³", "family": "covalent amorphous films", "design": {"base": "Si", "second": "H", "second_percent": 11, "third": "N", "third_percent": 18, "fourth": null, "fourth_percent": 0, "packing": 95}, "nominal_atomic_percent": {"H": 11.0, "N": 18.0, "Si": 71.0}, "method": "One cell of this glass, which learned potentials quenched from the melt and DFT then relaxed. One cell's values scatter about the glass's. Springs hindered gas molecules from forming while it was hot, and where there is Si they also hinder any O from bonding to C or H. The density is an input. So fast a quench leaves far more dangling bonds than a real film has, and the composition may really crystallise or unmix. VASP then calculated the cells in r²SCAN+rVV10 at one k-point, without spin. A cell counts as relaxed if no force is over 0.15 eV/Å. A learned potential proposes how the ions follow a strain or a field, and directions in which it slides are pinned. That can leave one cell's modulus a fifth too high. The moduli are Voigt's averages, an upper bound. Neighbours are counted within 0.4 Å of the sum of their covalent radii but not across four-membered rings, and their means are over the atoms other than hydrogen. The mean bond length averages each kind of bond's median, and leaves out bonds to hydrogen. The formation energy is from the elements' crystals and molecules, whose runs had their own cutoff and k-meshes, with no correction. The electrons' responses are plain r²SCAN's. The spectrum is of independent electrons on a finer mesh, with the empty bands raised by HSE06's shift. The index is at 633 nm, from ε∞ in a finite field, with that spectrum's dispersion. A defect's absorption can pull a cell's index below √ε∞.", "check_against_measurements": {"summary": "Against measurements on deposited films, at their measured densities, this method's mean error, and its root-mean-square error in a change, were: Young's modulus 15% high and 31% (9 cases, and 4 with no value); index 31% high and 76% (10 cases, and 7 with no value); dielectric constant κ 4% low and 23% (13 cases, and 1 with no value). Over amorphous materials of all sorts, they were 1% high and 2% for 50 bond lengths, and 1% high and 13% for 53 coordination numbers. The index did no better than predicting no change. No formation energy or thermal conductivity was compared.", "properties": {"Young's modulus": {"bar": "missed, with an error in a change of 31%, against a bar of 22% and 143% for predicting no change", "least_change_taken_as_resolved": "37%"}, "dielectric constant κ": {"bar": "missed, with an error in a change of 23%, against a bar of 15% and 40% for predicting no change", "least_change_taken_as_resolved": "27%"}, "mean bond length": {"bar": "missed, with an error in a change of 2.7% among films, against a bar of 2% and 22% for predicting no change", "least_change_taken_as_resolved": "4%"}, "mean coordination number": {"bar": "missed, with an error in a change of 13% (15% among films), against a bar of 10% and 69% for predicting no change", "least_change_taken_as_resolved": "17%"}}, "failed": {"refractive index": "an error in a change of 76%, against a bar of 3.5% and 18% for predicting no change"}}, "atoms_in_the_cell": {"H": 12, "N": 20, "Si": 78}, "density_g_per_cm3": 2.318, "youngs_modulus_gpa": 109.605, "mean_coordination": 3.745, "mean_bond_length_angstrom": 2.166, "formation_energy_ev_per_atom": -0.092, "pressure_gpa": -0.872, "bulk_modulus_gpa": 72.299, "shear_modulus_gpa": 43.936, "hse06_gap_between_levels_at_gamma_ev": 0.377, "failures": ["It gave no response to a field. Its gap in r²SCAN is under 0.25 eV, which is too narrow for a finite field."], "structure_from_the_learned_potential": {"cubic_cell_side_angstrom": 12.116, "positions_angstrom": {"H": [[6.131, 6.345, 10.331], [3.73, 4.894, 0.58], [5.206, 8.761, 1.866], [3.084, 3.01, 11.302], [1.523, 9.831, 11.76], [6.087, 10.572, 3.885], [3.562, 1.732, 9.484], [1.952, 6.125, 1.395], [5.258, 2.401, 10.89], [6.459, 3.067, 0.34], [7.437, 6.814, 1.139], [1.043, 2.365, 11.887]], "N": [[7.999, 4.225, 1.992], [9.65, 5.483, 9.853], [7.133, 1.485, 9.313], [7.337, 4.0, 10.532], [10.877, 1.202, 11.438], [7.169, 6.97, 2.126], [6.449, 1.28, 1.987], [3.426, 9.53, 4.184], [1.624, 10.498, 6.319], [5.397, 4.939, 2.596], [8.165, 6.045, 11.962], [1.668, 11.592, 3.7], [9.775, 3.712, 12.019], [11.539, 2.359, 1.772], [7.942, 3.277, 7.304], [9.622, 2.678, 9.417], [8.761, 1.609, 1.217], [2.745, 11.448, 8.778], [5.403, 3.625, 8.617], [3.884, 11.931, 5.342]], "Si": [[3.015, 2.252, 2.455], [1.026, 10.551, 2.457], [1.537, 7.37, 4.788], [6.904, 9.29, 4.458], [11.727, 2.356, 3.524], [1.846, 8.12, 8.517], [9.819, 0.413, 7.042], [3.818, 4.356, 8.72], [1.528, 1.497, 6.366], [10.278, 10.135, 0.35], [11.018, 4.803, 6.862], [6.739, 11.284, 7.061], [8.687, 10.579, 5.863], [6.908, 0.801, 5.274], [5.155, 11.982, 4.149], [7.955, 8.531, 9.495], [0.768, 5.256, 1.616], [4.922, 5.668, 1.024], [9.142, 4.993, 0.9], [0.87, 8.917, 6.418], [11.558, 11.726, 11.285], [10.435, 8.992, 6.39], [4.385, 3.861, 3.522], [2.488, 8.655, 2.941], [0.54, 3.308, 7.361], [11.899, 7.749, 9.615], [7.933, 10.307, 0.672], [0.531, 3.656, 9.654], [6.318, 3.911, 7.175], [4.028, 6.636, 5.854], [9.076, 3.955, 10.431], [11.212, 5.537, 9.093], [2.775, 4.915, 4.799], [4.672, 8.726, 5.133], [7.376, 2.659, 1.387], [7.895, 0.241, 1.9], [11.741, 6.073, 5.088], [10.093, 8.226, 2.875], [6.717, 10.148, 10.763], [3.848, 11.795, 12.075], [6.248, 2.839, 9.904], [7.812, 8.558, 2.423], [11.36, 11.613, 8.789], [9.793, 7.263, 4.944], [3.396, 9.828, 9.043], [9.075, 6.882, 10.736], [4.773, 0.662, 1.941], [2.709, 3.712, 6.767], [4.037, 0.519, 8.773], [1.551, 11.218, 0.233], [0.634, 4.482, 3.811], [8.496, 1.957, 8.312], [6.293, 6.106, 6.464], [2.56, 4.26, 10.654], [8.92, 12.079, 4.028], [1.532, 1.184, 3.994], [9.037, 3.793, 6.026], [4.143, 8.048, 1.097], [5.471, 2.686, 5.35], [11.099, 1.856, 9.841], [7.059, 5.413, 2.885], [6.112, 7.714, 8.123], [4.436, 9.658, 11.288], [10.212, 9.244, 8.683], [6.346, 12.043, 9.218], [2.606, 10.854, 4.934], [10.899, 6.497, 1.43], [6.657, 5.399, 11.36], [9.989, 1.817, 5.036], [10.914, 7.954, 11.721], [8.027, 5.684, 4.998], [5.073, 9.608, 7.274], [10.262, 2.175, 0.598], [3.784, 6.687, 8.19], [0.994, 2.96, 1.119], [3.993, 1.199, 6.445], [10.804, 10.429, 2.658], [1.406, 11.62, 7.666]]}}, "structure_relaxed_by_dft": {"cubic_cell_side_angstrom": 12.116, "positions_angstrom": {"H": [[6.172, 6.336, 10.335], [3.765, 4.866, 0.511], [5.232, 8.767, 1.843], [3.113, 2.806, 11.295], [1.541, 9.805, 11.744], [5.988, 10.6, 3.755], [3.529, 1.784, 9.436], [2.014, 5.986, 1.523], [5.256, 2.381, 10.943], [6.288, 3.173, 0.45], [7.495, 6.792, 1.144], [1.047, 2.3, 11.919]], "N": [[7.974, 4.242, 1.994], [9.64, 5.498, 9.855], [7.145, 1.477, 9.344], [7.337, 3.984, 10.61], [10.848, 1.192, 11.429], [7.174, 6.983, 2.12], [6.389, 1.264, 1.951], [3.437, 9.487, 4.193], [1.619, 10.419, 6.303], [5.371, 4.973, 2.588], [8.193, 6.045, 11.993], [1.677, 11.561, 3.701], [9.805, 3.722, 12.033], [11.506, 2.282, 1.777], [7.963, 3.246, 7.309], [9.601, 2.701, 9.443], [8.693, 1.651, 1.183], [2.754, 11.457, 8.715], [5.447, 3.622, 8.66], [3.852, 11.929, 5.352]], "Si": [[2.99, 2.271, 2.481], [1.06, 10.55, 2.405], [1.426, 7.333, 4.625], [6.888, 9.372, 4.395], [11.687, 2.271, 3.533], [1.893, 8.093, 8.51], [9.877, 0.403, 7.109], [3.883, 4.383, 8.73], [1.491, 1.49, 6.366], [10.277, 10.128, 0.334], [11.06, 4.824, 6.871], [6.794, 11.318, 7.035], [8.705, 10.566, 5.789], [6.794, 0.869, 5.253], [5.08, 12.012, 4.113], [7.997, 8.557, 9.549], [0.772, 5.182, 1.662], [4.925, 5.684, 1.002], [9.17, 4.987, 0.936], [0.893, 8.823, 6.393], [11.576, 11.723, 11.299], [10.447, 8.95, 6.369], [4.29, 3.974, 3.539], [2.504, 8.688, 2.879], [0.627, 3.369, 7.356], [11.952, 7.713, 9.633], [7.932, 10.329, 0.665], [0.523, 3.6, 9.655], [6.355, 3.905, 7.211], [4.273, 6.597, 5.925], [9.072, 3.976, 10.467], [11.208, 5.513, 9.104], [2.727, 5.2, 4.79], [4.7, 8.731, 5.15], [7.293, 2.691, 1.396], [7.872, 0.273, 1.898], [11.638, 6.036, 5.013], [10.108, 8.252, 2.856], [6.709, 10.173, 10.762], [3.841, 11.877, 11.967], [6.255, 2.823, 9.959], [7.821, 8.575, 2.383], [11.371, 11.492, 8.796], [9.742, 7.259, 4.893], [3.415, 9.845, 9.017], [9.099, 6.892, 10.767], [4.702, 0.659, 1.897], [2.769, 3.834, 6.722], [4.022, 0.563, 8.738], [1.576, 11.208, 0.194], [0.542, 4.382, 3.854], [8.5, 1.95, 8.343], [6.445, 6.103, 6.567], [2.585, 4.044, 10.632], [8.759, 0.102, 4.084], [1.515, 1.151, 4.0], [9.079, 3.781, 6.046], [4.157, 8.057, 1.068], [5.358, 2.771, 5.4], [11.056, 1.868, 9.85], [7.036, 5.435, 2.89], [6.184, 7.763, 8.158], [4.422, 9.684, 11.28], [10.249, 9.182, 8.671], [6.335, 12.046, 9.191], [2.604, 10.817, 4.935], [10.93, 6.49, 1.457], [6.677, 5.415, 11.397], [10.007, 1.818, 5.102], [10.949, 7.948, 11.728], [8.047, 5.647, 4.991], [5.116, 9.647, 7.259], [10.225, 2.166, 0.597], [3.883, 6.719, 8.239], [0.97, 2.89, 1.152], [3.888, 1.226, 6.439], [10.851, 10.451, 2.621], [1.386, 11.567, 7.621]]}}, "run_times": ["melt and quenches on learned NEPs in LAMMPS, and an anneal on PET-MAD-S 1.6, 6 runs (105 to 110 atoms): 2,527 to 6,731 s each on 4 vCPUs (AMD EPYC, Intel Xeon).", "r²SCAN+rVV10 relaxation in VASP, 6 runs (105 to 110 atoms): 352 to 1,519 s each on 16 vCPUs (AMD EPYC, Intel Xeon).", "r²SCAN response to a field in VASP, 3 runs (105 to 110 atoms): 828 to 2,725 s each on 16 vCPUs (AMD EPYC, Intel Xeon).", "r²SCAN+rVV10 force constants in VASP, 3 runs (105 to 110 atoms): 599 to 1,226 s each on 16 vCPUs (AMD EPYC, Intel Xeon).", "r²SCAN+rVV10 elastic constants in VASP, 6 runs (105 to 110 atoms): 981 to 1,305 s each on 16 vCPUs (AMD EPYC, Intel Xeon).", "HSE06 levels in VASP, 4 runs (105 to 110 atoms): 115 to 162 s each on 16 vCPUs (AMD EPYC, Intel Xeon).", "r²SCAN optical spectrum in VASP, 4 runs (105 to 110 atoms): 547 to 886 s each on 16 vCPUs (AMD EPYC, Intel Xeon).", "r²SCAN response to a field in VASP, with no result: 92 s on 16 vCPUs (AMD EPYC)."]}